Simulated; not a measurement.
{"formula": "NaAg2ScBr6", "space_group": "R3", "property": "refractive index and optical absorption", "method": {"name": "r²SCAN+rVV10 by independent particles, moved to HSE06's gap, without excitons, local fields, phonons or spin–orbit coupling", "program": "dft", "known_error": "In our tests on 54 crystals with direct gaps over 1.2 eV, it missed the refractive index measured below the gap by 3% on average, while Abbe numbers were about a quarter too high, and absorption near the edge was often only half the measured."}, "notes": ["The onsets share the error of HSE06's gap. In our tests on 80 compounds of Cu or Ag, HSE06 missed the measured gap by 0.35 eV on average, and was usually too narrow.", "Coordinates of k are in the reciprocal axes of the conventional cell.", "The remaining notes are on the crystal's structure and ground state.", "r²SCAN+rVV10 puts Cu's and Ag's filled d levels too high, so such a compound's gap is typically 1 to 2 eV too narrow, and can close."], "structure": {"cell": {"a": 7.03, "c": 19.096}, "sites": [["Na", "3a", 0, 0, 0], ["Ag", "3a", 0, 0, 0.1891], ["Ag", "3a", 0, 0, 0.6988], ["Sc", "3a", 0, 0, 0.5056], ["Br", "9b", 0.0292, 0.3457, 0.0943], ["Br", "9b", 0.0299, 0.6651, 0.2557]], "relaxed_in": "r²SCAN+rVV10", "starting_structure": "a calculated one from the Alexandria database"}, "values": {"refractive_index_at_long_wavelengths": 1.98, "electronic_permittivity": 3.92, "refractive_index_at_589_nm": 2.05, "refractive_index_at_589_nm_by_polarisation": {"across c": 2.05, "along c": 2.04}, "birefringence_at_long_wavelengths": 0.009, "birefringence_at_589_nm": 0.009, "abbe_number": 19, "onset_of_direct_absorption_at_1_per_μm_eV": 3.61, "onset_above_band_gap_eV": 0.04, "onset_of_direct_absorption_at_10_per_μm_eV": 3.73, "direct_absorption_at_589_nm_per_μm": 0, "efficiency_of_an_ideal_solar_cell_0.5_μm_thick_by_direct_absorption_percent": 0.8}, "ground_state": {"method": "r²SCAN+rVV10", "program": "dft", "energy_above_hull_meV_per_atom": 30, "magnetic_order": "none"}, "notes_on_the_results": {"notes": ["Every transition is moved up by 1.11 eV, which makes the least direct gap 3.61 eV, as in HSE06. The band gap in HSE06 is 3.57 eV, and without phonons nothing is absorbed between the two.", "The transition across r²SCAN+rVV10's least direct gap, at the zone-boundary point k = (0, 0.5, 1), is weak: its Kane energy 2|p|²/m is 0.20 eV, as a mean over polarisations (0.23 across c and 0.12 along c). No transition at that point up to 3.0 eV higher has a mean Kane energy of 1 eV.", "The polarisations' onsets lie close together: their spread, from where one reaches 1 per μm to where all do, is 0.01 eV.", "Up to 11 eV, the mean ε₂, smoothed by 0.1 eV, has 5 peaks, of which the lowest in energy and the most prominent are 1.5 at 3.9 eV, 1.9 at 4.5 eV, 3.7 at 6.3 eV and 4.8 at 7.8 eV."]}, "run_times": {"this_property": ["HSE06 single point with band energies (10 atoms, 50 k-points, bands at 2 k-points): 57 s on 16 vCPUs (Intel Xeon).", "r²SCAN+rVV10 single point with independent-particle optics (10 atoms, 4×4×4 k-mesh, 105 bands, k·p interpolation between the k-points): 41 s on 4 vCPUs (Intel Xeon).", "r²SCAN+rVV10 single point with independent-particle optics (10 atoms, 4×4×4 k-mesh, 1 k-point for the optics, 24 empty bands): 45 s on 4 vCPUs (Intel Xeon).", "Together these used 21 vCPU-minutes."]}}